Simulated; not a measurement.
{"formula": "BiPd2F11", "space_group": "I4/mcm", "property": "orbital make-up of the electronic states", "method": {"name": "r²SCAN, with Löwdin's projections of the states", "program": "our DFT code", "known_error": "In our tests on 61 crystals, our DFT code and VASP agreed within 0.05 eV on a centre and 1 point on a share nine times in ten, but another choice of orbitals often changes a share by 10 to 60% of itself, and typically moves a centre by 0.1 eV, or by 0.3 for an early metal's d and 0.7 for a metal's p."}, "notes": ["Our DFT code projects the states on free atoms' orbitals, made orthogonal by Löwdin's method, and our own script averages over energy, so counts and shares are approximate.", "A shell's centre is the mean energy of the middle 80% of its filled states, over all its element's atoms, and its marks are the means around their 10% and 90% points. Its count includes its share of the bonds, so a formally empty shell has one too.", "What a shell has below the lowest energy that is counted, as in the 2s bands of N, O and F, is left out, so its count can be short.", "Energies are from the valence-band top, and states are counted down to −12 eV, or −17 for Bi 6s. A shell may have gaps between its marks, so its centre is a mean and needn't be a level. Weight in a distant band can pull a mark far out, and the centre too.", "The shares of the highest filled and the lowest empty state are means over any states that are degenerate with them. Those within 0.3 eV can differ, since a flatter band nearby can outweigh that state.", "The rest of the states lies in shells that aren't named, such as most elements' outer s, or in no orbital, as between the atoms. Most metals' empty p shells aren't projected on, so their neighbours' counts and shares take in part of that weight.", "These states are calculated without spin–orbit coupling, which would split Bi 6p.", "The remaining notes are on the crystal's structure and ground state.", "In our tests on compounds of Rh, Ir, Pd, Pt or Au with oxygen or a halogen, the gap in r²SCAN was typically 30 to 50% narrower than HSE06's, which may itself be too wide."], "structure": {"cell": {"a": 8.758, "c": 10.312}, "sites": [["Bi", "4a", 0, 0, 0.25], ["Pd", "8h", 0.1639, 0.6639, 0], ["F", "4d", 0, 0.5, 0], ["F", "8h", 0.312, 0.812, 0], ["F", "32m", 0.0596, 0.2218, 0.367]], "relaxed_in": "r²SCAN", "starting_structure": "a calculated one from the Alexandria database"}, "values": {"filled_shells": {"Bi 6s": {"electrons_per_atom": 1.8, "centre_eV": -7.83, "lower_mark_eV": -9.7, "upper_mark_eV": -1.6}, "Bi 6p": {"electrons_per_atom": 0.8, "centre_eV": -4.94, "lower_mark_eV": -6.6, "upper_mark_eV": -2.0}, "Pd 4d": {"electrons_per_atom": 7.5, "centre_eV": -3.53, "lower_mark_eV": -6.2, "upper_mark_eV": -0.4}, "F 2p": {"electrons_per_atom": 5.5, "centre_eV": -2.95, "lower_mark_eV": -5.6, "upper_mark_eV": -1.0}}, "shares_within_0.3_eV_of_the_valence_band_top_percent": {"F 2p": 61, "Pd 4d": 37, "the rest": 2}, "shares_within_0.3_eV_of_the_conduction_band_bottom_percent": {"Pd 4d": 53, "F 2p": 30, "Bi 6p": 8, "the rest": 9}, "shares_of_the_highest_filled_state_percent": {"F 2p": 61, "Pd 4d": 35, "Bi 6s": 2, "the rest": 2}, "shares_of_the_lowest_empty_state_percent": {"Pd 4d": 54, "F 2p": 26, "Bi 6p": 10, "the rest": 9}}, "ground_state": {"method": "r²SCAN", "program": "our DFT code", "energy_above_hull_meV_per_atom": 10, "magnetic_order": "none"}, "run_times": {"this_property": ["Our DFT code, r²SCAN single point with density of states (28 atoms, 4×4×4 k-mesh, 9×9×9 k-mesh for the density of states): 29 s on 16 vCPUs (AMD EPYC)."]}}